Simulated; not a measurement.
{"formula": "Tl3AtF2", "space_group": "P2_1/m", "property": "relaxed structure and formation energy", "method": {"name": "r²SCAN+rVV10", "program": "our DFT code", "known_error": "On compounds with a large volume per atom in our tests, it missed measured formation enthalpies by 0.06 eV per atom and volumes by 1.7% on average."}, "notes": ["The values with spin–orbit coupling rest on a further run, with no atom moved. All the others leave it out. In our tests on six compounds, our DFT code and VASP differed by 0.01 eV per atom on average in the coupling's effect on the formation energy.", "The hull is built from a list of measured and predicted phases of these elements, in the same method. Most of those were relaxed by a learned potential and then loosely by DFT, which in a few left the potential's cell as it was.", "A label such as Tl1 counts that element's sites, in the structure's order.", "Our list of phases has no other structure of this formula, so none was compared.", "Nearly all the compounds of At from which the hull is built are copies of like elements' compounds, so a missing competing phase is likelier than usual.", "Spin–orbit coupling, left out unless a result names it, is strong in At. In our r²SCAN tests it raised four astatides' formation energies by 0.2 eV per At atom, lowered KAtF₄'s by as much, and narrowed the astatides' gaps by up to 0.9 eV.", "Astatine has no stable isotope, so this crystal is radioactive.", "Without spin–orbit coupling, the gap in r²SCAN+rVV10 of a halide of Tl or Pb is typically about 10% too narrow.", "With spin–orbit coupling a gap in r²SCAN+rVV10 is usually too narrow, so it needn't be nearer the real one than the gap without."], "values": {"formation_energy_eV_per_atom": -1.451, "energy_above_hull_meV_per_atom": 3, "band_gap_eV": 2.43, "gap_is_direct": false, "least_direct_gap_eV": 2.62, "density_g_per_cm3": 8.59, "volume_Å3_per_atom": 27.74, "magnetic_order": "none", "formation_energy_with_spin_orbit_eV_per_atom": -1.346, "band_gap_with_spin_orbit_eV": 1.73, "least_direct_gap_with_spin_orbit_eV": 1.79, "dimensions_of_bonding": 3, "is_polar": false, "nearest_neighbours_Å": {"Tl–F": 2.45, "Tl–At": 3.51}, "neighbours": {"Tl1": "2 F at 2.45 Å (81° apart), 4 Tl (1 at 3.55, 2 at 3.74 and 1 at 3.87 Å) and 4 At (1 at 3.59, 2 at 3.89 and 1 at 3.90 Å) [2 more F at 3.63 Å]", "Tl2": "4 F (2 at 2.56 and 2 at 2.60 Å), 6 Tl at 3.55 to 3.91 Å and 3 At (1 at 4.02 and 2 at 4.07 Å)", "Tl3": "2 F at 2.52 Å (76° apart), 4 At (1 at 3.51, 2 at 3.68 and 1 at 3.87 Å) and 4 Tl (1 at 3.61, 2 at 3.88 and 1 at 3.91 Å) [TlF₂At₄ octahedron, uneven bonds, angles 76 to 117°]", "At": "11 Tl at 3.51 to 4.07 Å", "F": "4 Tl at 2.45 to 2.60 Å"}, "lowest_mixture_of_other_formulas": [{"formula": "Tl2AtF", "space_group": "Pnma", "share_of_atoms": 0.667, "formation_energy_eV_per_atom": -1.236, "structure_is_by_analogy": true}, {"formula": "TlF", "space_group": "Pbcm", "share_of_atoms": 0.333, "formation_energy_eV_per_atom": -1.889, "structure_is_from": "the Materials Project"}], "energy_above_that_mixture_meV_per_atom": 3}, "structure": {"cell": {"a": 7.253, "b": 6.287, "c": 7.385, "beta": 98.66}, "sites": [["Tl", "2e", 0.123, 0.25, 0.4499], ["Tl", "2e", 0.17, 0.25, 0.9354], ["Tl", "2e", 0.6273, 0.25, 0.7978], ["At", "2e", 0.625, 0.25, 0.3219], ["F", "4f", 0.0978, 0.5028, 0.1944]], "relaxed_in": "r²SCAN+rVV10", "before_relaxation": {"source": "a guess, made by putting other elements into another crystal's structure, with its cell estimated from like compounds, by learned potentials and a fit to DFT's volumes", "space_group": "P2_1/m", "cell": {"a": 7.473, "b": 6.399, "c": 7.774, "beta": 100.01}, "sites": [["Tl", "2e", 0.1255, 0.25, 0.4296], ["Tl", "2e", 0.1595, 0.25, 0.9306], ["Tl", "2e", 0.6299, 0.25, 0.79], ["At", "2e", 0.6333, 0.25, 0.334], ["F", "4f", 0.1053, 0.5001, 0.1849]]}}, "notes_on_the_results": {"notes": ["DFT reaches this structure both by itself and after a learned potential has taken the relaxation's first steps. No distortion of lower symmetry was looked for, except any that an order of spins or orbitals brings, so the crystal may be unstable against one.", "Through their 2 F, Tl1 and Tl3 each share an edge with 1 Tl, and corners with 4 Tl (Tl–F–Tl 98 to 130°). Through its 4 F, Tl2 shares edges with 4 Tl, and corners with 4 Tl (Tl–F–Tl 98 to 130°). That count leaves out At.", "The formation energy is relative to hcp Tl, solid At₂ (a calculated form, as the solid has never been made) and F₂ molecules.", "The relaxed crystal is itself among the listed phases, one built by analogy with a form of Tl₃IF₂.", "No moments survive from a start with parallel spins.", "The band gap is indirect, from the zone-boundary point k = (0.5, 0, −0.5) to the zone-boundary point k = (0, 0, 0.5). The least direct gap lies at the zone-boundary point k = (0, 0, 0.5). Here k is in the reciprocal axes of the conventional cell."]}, "run_times": {"relaxation_and_ground_state": ["The learned potential PET-MAD, first guess at the structure, which DFT may not use (12 atoms): 18 s on 4 vCPUs (AMD EPYC).", "Our DFT code, r²SCAN+rVV10 single point, 3 runs (12 atoms): from 29 s (16 k-points) to 80 s (24 k-points, spin-polarised) on 4 vCPUs (Intel Xeon), summing to 3.1 min.", "Our DFT code, r²SCAN+rVV10 relaxation, 4 runs (12 atoms): from 17 s (24 k-points, 6 steps) to 3.7 min (24 k-points, 27 steps) on 16 vCPUs, summing to 5.3 min.", "Our DFT code, r²SCAN+rVV10 single point with band energies, 3 runs (12 atoms, 36 k-points): from 11 s (bands at 92 k-points) to 18 s (bands at 58 k-points) on 16 vCPUs, summing to 45 s.", "Our DFT code, r²SCAN+rVV10+SOC single point with band energies, 2 runs (12 atoms, 16 k-points): 83 s (bands at 15 k-points) and 5.0 min (with a search for the band edges over many further k-points) on 16 vCPUs.", "Together these used 3.5 vCPU-hours."]}}